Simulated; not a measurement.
{"formula": "LiCu2BP2O8(OH)2", "space_group": "C2/c", "property": "orbital make-up of the electronic states", "method": {"name": "r²SCAN+U (U = 3 eV on Cu), with Löwdin's projections of the states", "program": "our DFT code", "known_error": "In our tests on eleven compounds of Cr to Ni, VASP's U, which acts on other orbitals than our DFT code's, gave the d states 1 to 9 points more of the valence edge, in one made the lowest empty state another band's, and moved the d states' centre up by up to 0.4 eV and the anion's p down by up to 0.6 in the five where those were compared, while another choice of orbitals often changes a share by 10 to 60% of itself."}, "notes": ["Our DFT code projects the states on free atoms' orbitals, made orthogonal by Löwdin's method, and our own script averages over energy, so counts and shares are approximate.", "A shell's centre is the mean energy of the middle 80% of its filled states, over all its element's atoms, and its marks are the means around their 10% and 90% points. Its count includes its share of the bonds, so a formally empty shell has one too.", "What a shell has below the lowest energy that is counted, as in the 2s bands of N, O and F, is left out, so its count can be short.", "Energies are from the valence-band top, and states are counted down to −12 eV. A shell may have gaps between its marks, so its centre is a mean and needn't be a level. Weight in a distant band can pull a mark far out, and the centre too.", "The U lowers the filled states of the shell that it acts on and raises the empty ones, so these figures depend on its size.", "The shares of the highest filled and the lowest empty state are means over any states that are degenerate with them. Those within 0.3 eV can differ, since a flatter band nearby can outweigh that state.", "The rest of the states lies in shells that aren't named, such as most elements' outer s, or in no orbital, as between the atoms. Most metals' empty p shells aren't projected on, so their neighbours' counts and shares take in part of that weight.", "The remaining notes are on the crystal's structure and ground state.", "A real form can lie above another if it is made at high pressure or temperature. DFT can also misrank two forms, as r²SCAN puts rutile above anatase, and hcp Co above bcc.", "In our tests on ten oxides and oxychlorides of divalent Cu, the gap in r²SCAN with a U missed measured ones by 0.4 eV on average, and was from 1.0 too narrow to 0.4 too wide.", "r²SCAN+U can choose the wrong magnetic order, or give one to a crystal that really has none."], "caution": "The crystal's structure or ground state is in some doubt; see the notes after the results.", "values": {"filled_shells": {"Cu 3d": {"electrons_per_atom": 9.2, "centre_eV": -3.06, "lower_mark_eV": -5.4, "upper_mark_eV": -1.1}, "H 1s": {"electrons_per_atom": 0.3, "centre_eV": -6.82, "lower_mark_eV": -8.4, "upper_mark_eV": -4.2}, "B 2p": {"electrons_per_atom": 1.1, "centre_eV": -6.58, "lower_mark_eV": -8.6, "upper_mark_eV": -3.6}, "P 3p": {"electrons_per_atom": 1.1, "centre_eV": -5.47, "lower_mark_eV": -7.6, "upper_mark_eV": -2.6}, "O 2p": {"electrons_per_atom": 5.1, "centre_eV": -3.37, "lower_mark_eV": -7.2, "upper_mark_eV": -0.8}}, "shares_within_0.3_eV_of_the_valence_band_top_percent": {"O 2p": 75, "Cu 3d": 22, "the rest": 3}, "shares_within_0.3_eV_of_the_conduction_band_bottom_percent": {"Cu 3d": 71, "O 2p": 23, "P 3p": 1, "the rest": 5}, "shares_of_the_highest_filled_state_percent": {"O 2p": 82, "Cu 3d": 16, "the rest": 2}, "shares_of_the_lowest_empty_state_percent": {"Cu 3d": 74, "O 2p": 19, "P 3p": 1, "the rest": 6}, "other_spins_edge_below_the_valence_band_top_eV": 0.02, "other_spins_edge_above_the_conduction_band_bottom_eV": 3.13, "top_and_bottom_have_opposite_spins": true}, "structure": {"cell": {"a": 15.137, "b": 4.761, "c": 9.645, "beta": 91.12}, "sites": [["Li", "4c", 0.25, 0.25, 0], ["Cu", "8f", 0.15, 0.2058, 0.7292], ["H", "8f", 0.0715, 0.143, 0.0796], ["B", "4e", 0, 0.2233, 0.25], ["P", "8f", 0.1437, 0.3214, 0.4123], ["O", "8f", 0.0533, 0.4052, 0.3416], ["O", "8f", 0.0541, 0.0417, 0.1619], ["O", "8f", 0.1464, 0.4306, 0.5609], ["O", "8f", 0.156, 0.0022, 0.4061], ["O", "8f", 0.2147, 0.4858, 0.3322]], "relaxed_in": "r²SCAN+U (U = 3 eV on Cu)", "starting_structure": "a measured one from the Crystallography Open Database"}, "ground_state": {"method": "r²SCAN+U", "program": "our DFT code", "energy_above_hull_meV_per_atom": 8, "magnetic_order": "ferromagnetic", "kind_of_order_is_decided_in_this_method": false}, "notes_on_the_results": {"notes": ["The remaining notes are on the crystal's structure and ground state.", "The crystal lies 8 meV per atom above another structure of this formula, a measured one (COD 7021321) in space group P2_12_12_1.", "The magnetic order is undecided, since the lowest states are too close to rank with confidence.", "The electrons with a U may settle in several states, and this is the lowest that a search found in this cell."]}, "run_times": {"this_property": ["Our DFT code, r²SCAN+U single point with density of states (36 atoms, 108 k-points, 864-point k-mesh for the density of states, spin-polarised): 8.8 min on 16 vCPUs (AMD EPYC)."]}}